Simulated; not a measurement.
{"formula": "TiCo4Al", "space_group": "F-43m", "property": "Bader charges", "method": {"name": "r²SCAN, with Bader's analysis of the density", "program": "our DFT code", "known_error": "In our tests on over 100 crystals, our DFT code's and VASP's mean charges of an element differed by 0.01 e in the median, and by about 0.3 e at most, in perchlorates, where our DFT code's match a calculation with all the electrons."}, "notes": ["A Bader charge is not an oxidation state: in a salt it's usually smaller, and in an alloy it also counts how the atoms share the space.", "Our own script averages the atoms' charges, and gives any maximum of the density on a bond between two like atoms of a non-metal or metalloid to those atoms.", "Electrons between the atoms, as in an electride, count as an atom's unless the density has a maximum there.", "The remaining notes are on the crystal's structure and ground state.", "r²SCAN puts the magnetic metals Cr, Fe and Co too low in energy beside many of their compounds, so one that has been made can seem unstable, most of all where that element is among its competing phases.", "r²SCAN can give a metal moments that are too large, or that the real one lacks, and can choose the wrong order."], "values": {"mean_charges_e": {"Ti": 1.4, "Co": -0.66, "Al": 1.23}, "mean_basin_volumes_Å3": {"Ti": 10.0, "Co": 13.5, "Al": 9.3}}, "structure": {"cell": {"a": 6.645}, "sites": [["Ti", "4a", 0, 0, 0], ["Co", "16e", 0.6252, 0.6252, 0.6252], ["Al", "4c", 0.25, 0.25, 0.25]], "relaxed_in": "r²SCAN", "starting_structure": "a calculated one from the Alexandria database"}, "ground_state": {"method": "r²SCAN", "program": "our DFT code", "energy_above_hull_meV_per_atom": 161, "magnetic_order": "ferrimagnetic"}, "run_times": {"this_property": ["Our DFT code, r²SCAN single point with Bader charges (6 atoms, 12×12×12 k-mesh, spin-polarised): 39 s on 4 vCPUs (AMD EPYC)."]}}